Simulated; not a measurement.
{"formula": "WRu3", "space_group": "I4/mmm", "property": "band gap", "method": {"name": "HSE06, without phonons or spin–orbit coupling", "program": "dft", "known_error": "In our tests HSE06 closed several narrow gaps, of up to 0.3 eV, and an optical one of 0.75 eV. A zero can also be false where the real crystal has a lower symmetry."}, "caution": "The crystal's structure or ground state is in some doubt; see the notes after the results.", "values": {"band_gap_eV": 0.0, "band_gap_with_spin_orbit_eV": null}, "structure": {"cell": {"a": 3.829, "c": 7.698}, "sites": [["W", "2a", 0, 0, 0], ["Ru", "2b", 0, 0, 0.5], ["Ru", "4d", 0, 0.5, 0.25]], "relaxed_in": "r²SCAN", "starting_structure": "a calculated one from the Open Quantum Materials Database"}, "ground_state": {"method": "r²SCAN", "program": "dft", "energy_above_hull_meV_per_atom": 80, "band_gap_eV": 0.0, "band_gap_with_spin_orbit_eV": 0.0, "magnetic_order": "none"}, "notes_on_the_results": {"notes": ["HSE06 with spin–orbit coupling wasn't run, since so plain a metal would have no gap with it either.", "The remaining notes are on the crystal's structure and ground state.", "The crystal lies 80 meV per atom above another structure of this formula, one from the Materials Project in space group P6_3/mmc."]}, "run_times": {"this_property": ["HSE06 single point with band energies (4 atoms, 245 k-points, bands at 11 k-points): 12 s on 16 vCPUs (AMD EPYC)."]}}